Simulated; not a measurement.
{"formula": "CuNbO3", "space_group": "P2_1/c", "property": "surface energy and band edges", "of": {"face": "(0 0 1)", "termination": "half a plane of Cu2O2, with 2 O at 1.50 Å, Nb at 1.70 Å, Nb at 2.18 Å, 2 O at 2.39 Å and Cu2O2 at 3.86 Å beneath it as cut"}, "method": {"name": "r²SCAN on a slab, with HSE06 for the band edges that are marked so", "program": "dft", "known_error": "In our tests on ten faces, ionisation energies were on average 0.4 eV off in HSE06 and 0.8 in r²SCAN, and up to 1.1 and 1.7 too low (MgO), and seven faces' affinities 0.3 and 0.4 eV off on average, and up to 0.9 and 1.2; the surface energy is untested."}, "notes": ["The cut leaves half of one plane on each side, and a face that ends in a whole plane can have very different values.", "The slab is bare and stoichiometric. A learned potential (PET-OMat) chose its cut and starting positions, from which r²SCAN relaxed it, with its middle held. A reconstruction may have been missed.", "The remaining notes are on the crystal's structure and ground state.", "A real form can lie above another if it is made at high pressure or temperature. DFT can also misrank two forms, as r²SCAN puts rutile above anatase, and hcp Co above bcc.", "r²SCAN binds monovalent Cu in oxides too weakly against divalent Cu and the metal, by about 0.1 eV for each Cu atom in our test against measurement. So it makes Cu₂O unstable against CuO and Cu, though the real one is stable.", "r²SCAN puts Cu's and Ag's filled d levels too high, so such a compound's gap is typically 0.8 to 1.5 eV too narrow, and can close."], "caution": "The crystal's structure or ground state is in some doubt; see the notes after the results.", "values": {"surface_energy_J_per_m2": 0.72, "ionisation_energy_eV": 5.37, "electron_affinity_eV": 4.55, "ionisation_energy_hse06_eV": 6.19, "electron_affinity_hse06_eV": 4.37, "gap_at_face_eV": 0.83, "tensile_surface_stress_averaged_over_directions_N_per_m": 2.0, "outer_atoms_move_out_from_slab_middle_A": {"Cu": -0.23, "O": 0.09}}, "structure": {"cell": {"a": 5.65, "b": 5.115, "c": 7.685, "beta": 95.35}, "sites": [["Cu", "4e", 0.2403, 0.2303, 0.0025], ["Nb", "4e", 0.2584, 0.732, 0.2815], ["O", "4e", 0.0527, 0.0646, 0.8079], ["O", "4e", 0.247, 0.6215, 0.0056], ["O", "4e", 0.437, 0.0549, 0.1917]], "relaxed_in": "r²SCAN", "starting_structure": "a measured one from the Crystallography Open Database", "slab": {"atoms": 60, "thickness_A": 23.0, "surface_cell": {"a": 5.12, "b": 5.65, "gamma": 90.0}}}, "ground_state": {"method": "r²SCAN", "program": "dft", "energy_above_hull_meV_per_atom": 73, "magnetic_order": "none"}, "notes_on_the_results": {"notes": ["The cut breaks 6.9 Cu–O (1.96 Å) and 6.9 Nb–O (2.19 Å) bonds per nm², besides 6.9 Cu–O (2.75 Å) contacts, for the two new faces together.", "The remaining notes are on the crystal's structure and ground state.", "The crystal's relaxation began in space group Pc with 20 atoms in the primitive cell, and ended within 0.03 Å of the higher symmetry of space group P2_1/c.", "Another structure of this formula, a measured one (COD 1530352) in space group C2/m, lies 41 meV per atom below the crystal."]}, "run_times": {"this_property": ["The learned potential PET-OMat, first guess at the structure, which DFT may not use (20 atoms): 9 s on 4 vCPUs (Intel Xeon).", "The learned potential PET-OMat, screening and relaxations of candidate slabs, 5 runs: from 1.9 min (at most 128 atoms, 1 face) to 18 min (at most 128 atoms, 14 faces) on 16 vCPUs (AMD EPYC), summing to 31 min.", "r²SCAN relaxation in a fixed cell, 6 runs (cell with vacuum): from 46 s (40 atoms, 20 k-points, 6 steps) to 1.9 min (80 atoms, 12 k-points, 10 steps) on 16 vCPUs (AMD EPYC), summing to 6.7 min.", "r²SCAN single point, 12 runs: from 7 s (20 atoms, 150 k-points) to 72 s (80 atoms, 20 k-points, cell with vacuum) on 16 vCPUs (AMD EPYC), summing to 6.2 min.", "r²SCAN single point with band energies, 3 runs (cell with vacuum): from 86 s (60 atoms, 24 k-points, bands at 22 k-points) to 2.7 min (60 atoms, 30 k-points, bands at 38 k-points) on 16 vCPUs (AMD EPYC), summing to 6.7 min.", "r²SCAN single point with band energies, 2 runs (20 atoms, bands at 1 k-point): 23 s (80 k-points) and 24 s (72 k-points) on 4 vCPUs (AMD EPYC).", "HSE06 single point with band energies (20 atoms, 72 k-points, bands at 4 k-points): 78 s on 16 vCPUs (AMD EPYC).", "HSE06 single point, 3 runs (cell with vacuum): from 17 min (40 atoms, 12 k-points) to 31 min (60 atoms, 9 k-points) on 16 vCPUs (AMD EPYC), summing to 69 min.", "Together these used 32 vCPU-hours.", "These runs were for 3 cuts of its faces together."]}}